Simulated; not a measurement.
{"formula": "In2Sn2Te5", "space_group": "C2/m", "property": "infrared spectrum", "method": {"name": "r²SCAN+rVV10, from the harmonic vibrations at Γ and the Born charges, with the response to a field in r²SCAN", "program": "dft", "known_error": "In our tests of r²SCAN on 200 measured infrared and Raman lines of 41 crystals, half of the frequencies were within 1.6% and nine in ten within 7%, soft ones worst, but no intensity was compared with a measurement."}, "notes": ["By symmetry, the optical modes are 8Ag + 4Bg, seen in Raman spectra alone; and 4Au + 8Bu, seen in infrared spectra alone.", "Only a few kinds of bond are examined in naming a mode's motion, so it may also stretch others.", "The lines are at their harmonic, transverse frequencies, and a negative one is imaginary. Stability away from Γ wasn't calculated. Intensities are areas, averaged over directions and for a mole of the formula as it's written. A relative one has the largest as 100, and is null where symmetry forbids the line. Brackets give the direction of the field that is absorbed. Only the main shares of the kinetic energy are given.", "The values leave out spin–orbit coupling."], "caution": "Some of these results are doubtful; see the notes after them.", "values": {"infrared_active_lines": 12, "strongest_line_cm-1": null}, "structure": {"cell": {"a": 15.241, "b": 4.433, "c": 11.533, "beta": 123.96}, "sites": [["In", "4i", 0.217, 0, 0.6023], ["Sn", "4i", 0.4007, 0, 0.0739], ["Te", "2a", 0, 0, 0], ["Te", "4i", 0.1829, 0, 0.812], ["Te", "4i", 0.3965, 0, 0.5833]], "relaxed_in": "r²SCAN+rVV10", "starting_structure": "a calculated one from the Alexandria database"}, "ground_state": {"method": "r²SCAN+rVV10", "program": "dft", "energy_above_hull_meV_per_atom": 98, "magnetic_order": "none"}, "notes_on_the_results": {"notes": ["Those differ slightly, which adds to the error of any difference between the runs, and can by itself fail a check.", "In r²SCAN+rVV10 the least direct gap is only 0.16 eV, under our limit of 0.3 eV, below which the response to a field may not be converged. So the spectrum's numbers are only as calculated, and none but the number of lines counts as a value.", "The Born charges, as means over directions and each element's atoms, are 2.79 for In, 4.40 for Sn and −2.88 for Te. A line's dipole needn't follow from the mean Born charges, since their principal values run from 1.21 to 5.17 for In, from 2.92 to 5.20 for Sn and from −7.51 to −0.43 for Te.", "The lowest frequency is too near zero to tell whether the crystal would distort, since for such a vibration a real one under 20 cm⁻¹ can't be told from an imaginary one.", "The remaining notes are on the crystal's structure and ground state.", "In r²SCAN+rVV10, a gap as narrow as this crystal's is often half the real one, or less."]}, "run_times": {"this_property": ["r²SCAN+rVV10 finite-difference Γ-point phonons with their ground state, 2 runs (9 atoms): 64 s (120 k-points) and 13 min (480 k-points) on 16 vCPUs.", "r²SCAN DFPT permittivity and Born charges with their ground state (9 atoms, 120 k-points, 1,440-point k-mesh for the field's response in a reduced basis): 5.8 min on 32 vCPUs (AMD EPYC).", "r²SCAN DFPT permittivity and Born charges with their ground state (9 atoms, 480 k-points, further k-points of its own for the field's response): 7.2 min on 16 vCPUs (Intel Xeon).", "Together these used 8.7 vCPU-hours."]}}